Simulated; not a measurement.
{"formula": "V2WS6", "space_group": "C2/m", "property": "altermagnetism and spin splitting", "method": {"name": "r²SCAN+rVV10", "program": "dft", "known_error": "Its classing of a given order agreed with a second analysis for all 137 antiferromagnets in our tests, so it is as sure as the calculated order and structure."}, "notes": ["The values leave out spin–orbit coupling.", "The remaining notes are on the crystal's structure and ground state.", "Without a U, r²SCAN+rVV10 can turn an insulating sulfide or selenide with moments into a metal, as r²SCAN did GaV₄S₈ in our tests, though most such metals had no gap in HSE06 either.", "r²SCAN+rVV10 can give a metal moments that are too large, or that the real one lacks, and can choose the wrong order."], "values": {"is_altermagnet": false, "largest_spin_moment_within_a_sphere_μB": 0.86}, "structure": {"cell": {"a": 15.249, "b": 3.202, "c": 7.059, "beta": 110.01}, "sites": [["V", "4i", 0.3432, 0, 0.6894], ["W", "2a", 0, 0, 0], ["S", "4i", 0.1673, 0, 0.0799], ["S", "4i", 0.1734, 0, 0.5682], ["S", "4i", 0.5013, 0, 0.7452]], "relaxed_in": "r²SCAN+rVV10", "starting_structure": "a calculated one from the Alexandria database"}, "ground_state": {"method": "r²SCAN+rVV10", "program": "dft", "energy_above_hull_meV_per_atom": 117, "magnetic_order": "antiferromagnetic"}, "notes_on_the_results": {"notes": ["In the calculated order, spins are parallel out to 3.55 Å, and opposed in all of the V–V pairs at 5.27 Å and in none at 5.75 Å. The real crystal's pattern can be another.", "It isn't an altermagnet, since a translation takes one spin's atoms to the other's, which makes the two spins' bands the same at every k-point. None of the orders that were searched is one."]}}